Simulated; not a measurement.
{"formula": "GaAlTe3", "space_group": "Cc", "property": "refractive index and optical absorption", "method": {"name": "r²SCAN+rVV10 by independent particles, moved to HSE06's gap, without excitons, local fields, phonons or spin–orbit coupling", "program": "dft", "known_error": "In our tests on 54 crystals with direct gaps over 1.2 eV, it missed the refractive index measured below the gap by 3% on average, while Abbe numbers were about a quarter too high, and absorption near the edge was often only half the measured."}, "notes": ["If p, d or f levels of Te form a band edge, spin–orbit coupling mixes them, which can brighten a weak or forbidden transition, though not one that parity forbids, and can shrink the spread between polarisations.", "The onsets share the error of HSE06's gap. In our tests on 150 semiconductors to which it gave 1 to 4 eV, HSE06 missed the measured gap by 0.3 eV on average, and was up to about 1 eV too narrow in ionic ones.", "Coordinates of k are in the reciprocal axes of the conventional cell.", "The remaining notes are on the crystal's structure and ground state.", "Without spin–orbit coupling, a narrow gap in r²SCAN+rVV10 of a compound of Sb, Te, Hg or Tl can be too wide as well as too narrow.", "With spin–orbit coupling a gap in r²SCAN+rVV10 is usually too narrow, so it needn't be nearer the real one than the gap without."], "caution": "Some of these results are doubtful; see the notes after them.", "structure": {"cell": {"a": 7.243, "b": 12.686, "c": 7.218, "beta": 108.55}, "sites": [["Ga", "4a", 0, 0.2505, 0], ["Al", "4a", 0.0284, 0.0866, 0.5042], ["Te", "4a", 0.3623, 0.4225, 0.6183], ["Te", "4a", 0.3894, 0.2375, 0.1119], ["Te", "4a", 0.3994, 0.083, 0.6456]], "relaxed_in": "r²SCAN+rVV10", "starting_structure": "a calculated one, made by putting other elements into a structure from the Materials Project or the Crystallography Open Database and relaxing it with the learned potential PET-OMat"}, "values": {"refractive_index_at_long_wavelengths": 2.91, "electronic_permittivity": 8.45, "refractive_index_at_589_nm": 3.5, "refractive_index_at_589_nm_by_polarisation": {"perpendicular to the bc plane": 3.34, "along b": 3.38, "along c": 3.77}, "birefringence_at_long_wavelengths": 0.072, "birefringence_at_589_nm": 0.432, "abbe_number": null, "onset_of_direct_absorption_at_1_per_μm_eV": 1.94, "onset_above_band_gap_eV": 0.54, "onset_of_direct_absorption_at_10_per_μm_eV": 2.37, "direct_absorption_at_589_nm_per_μm": 3.8, "efficiency_of_an_ideal_solar_cell_0.5_μm_thick_by_direct_absorption_percent": 16.3}, "ground_state": {"method": "r²SCAN+rVV10", "program": "dft", "energy_above_hull_meV_per_atom": 2, "magnetic_order": "none"}, "notes_on_the_results": {"notes": ["Every transition is moved up by 0.45 eV, which makes the least direct gap 1.85 eV, as in HSE06. The band gap in HSE06 is 1.40 eV, and without phonons nothing is absorbed between the two.", "The transition across r²SCAN+rVV10's least direct gap, at a point near k = (0.35, 1, −0.31), is weak: its Kane energy 2|p|²/m is 0.40 eV, as a mean over polarisations. The first transition at that point whose mean Kane energy is 1 eV or more lies 0.09 eV higher.", "Some polarisation reaches 1 per μm at 1.90 eV, and at 2.17 eV all of them do, a spread of 0.27 eV. The first polarisation lies along b and the last perpendicular to the bc plane, 90° apart.", "Up to 9 eV, the mean ε₂, smoothed, has a peak of 14 at 5.0 eV.", "Light of 589 nm lies above the direct gap, so the index there is the real part of a complex one, which we haven't tested and which can change fast with the wavelength. The mean index rises by 0.2641 from 656 to 486 nm, for an Abbe number of 9.5, which doesn't count, since the crystal absorbs at or near those wavelengths.", "Sunlight (AM1.5G) offers 32.8 mA/cm² above the band gap of 1.40 eV, of which a film 500 nm thick on a mirror, with no reflection at its front, absorbs 16.3 by direct transitions. With only the radiative loss of a perfect absorber with that gap, a film's efficiency would be 16.3%. With so indirect a gap a real film also absorbs with a phonon's help, as silicon does, and could be far more efficient.", "Spin–orbit coupling, which is left out, narrows the least direct gap by 0.17 eV, and may move the onsets by as much. The absorption at 589 nm could then be much stronger."]}, "run_times": {"this_property": ["HSE06 single point with band energies (10 atoms, 60 k-points, bands at 6 k-points): 38 s on 16 vCPUs (AMD EPYC).", "r²SCAN+rVV10 single point with independent-particle optics, 2 runs (10 atoms, 60 k-points): 47 s (1 k-point for the optics, 17 empty bands) and 11 min (55 empty bands) on 4 vCPUs (AMD EPYC).", "Together these used 57 vCPU-minutes."]}}